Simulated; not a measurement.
{"formula": "YSc3Se6", "space_group": "P2_1/m", "property": "point defect", "of": {"defect": "interstitial H"}, "method": {"name": "DD-RSH-CAM supercell at one k-point, with the atoms held where r²SCAN left them after a search in PBEsol, and corrected for its size", "program": "VASP 6.6.1, with our DFT code for the band gap and the permittivities, and pydefect 0.10.1 for the correction", "known_error": "Hydrogen's levels were 0.13 eV from measured ones on average in eight semiconductors."}, "notes": ["Charges from +1 to −1 were calculated, in a supercell of 60 atoms whose images lie 11.4 Å apart. There, at one mean-value k-point, away from Γ, VASP relaxed eleven defect structures with PBEsol, and then, with r²SCAN, the best at each charge that the defect held. A relaxation stops, often at its first step in the second functional, once it is predicted to gain under 4 meV more in the first or 8 meV in the second, and that gain is counted. One that runs out of steps may have up to 50 meV left. The size correction (after Kumagai and Oba) uses a static permittivity of 18 to 22 by axis.", "Only its likeliest places were calculated, so a lower one may have been missed. Only the nearest neighbours are listed, so longer bonds may be left out.", "A shallow level's depth isn't the hybrid's own, since the model takes its mass and permittivity from the study in r²SCAN."], "values": {"host_band_gap_eV": 1.32, "stable_charges": [1, 0], "transition_levels": [{"charges": "+1/0", "above_valence_band_eV": 1.29, "below_conduction_band_eV": 0.03, "kind": "shallow donor"}]}, "structure": {"cell": {"a": 11.561, "b": 3.909, "c": 11.381, "beta": 112.37}, "sites": [["Y", "2e", 0.0491, 0.25, 0.2056], ["Sc", "2e", 0.1662, 0.25, 0.5957], ["Sc", "2e", 0.437, 0.25, 0.338], ["Sc", "2e", 0.7058, 0.25, 0.9802], ["Se", "2e", 0.1064, 0.25, 0.9684], ["Se", "2e", 0.3923, 0.25, 0.5616], ["Se", "2e", 0.4534, 0.25, 0.113], ["Se", "2e", 0.7418, 0.25, 0.757], ["Se", "2e", 0.7911, 0.25, 0.2385], ["Se", "2e", 0.9264, 0.25, 0.5878]], "relaxed_in": "r²SCAN", "starting_structure": "a calculated one from the Alexandria database"}, "ground_state": {"method": "r²SCAN", "program": "our DFT code", "energy_above_hull_meV_per_atom": 38, "magnetic_order": "none"}, "notes_on_the_results": {"notes": ["VASP then ran DD-RSH-CAM on three of the defect's structures and on the perfect cell, with the atoms held. Those are the states that were stable in r²SCAN or might become so, and the hybrid hasn't tested any other charge. The valence-band top is the perfect cell's highest level, moved by r²SCAN's step from its k-point to the true top, and the gap of 1.3 eV is DD-RSH-CAM's by our DFT code. DD-RSH-CAM's share of exact exchange falls from 100% at short range to 12% at long range, which is the inverse of the crystal's electronic permittivity, and is half way between at 0.4 Å.", "As the Fermi level rises through the gap, the defect's charge goes from +1 to 0. (+1/0) is shallow: no deeper state of its electron was found, and a hydrogen-like model with a calculated band mass of 0.8 free-electron masses binds it by roughly 0.028 eV. No negative state was found to be stable in the gap (though the crossing (+1/−1) lies only 0.11 eV inside the conduction band).", "Counting from the valence-band top, the study from r²SCAN's energies, in HSE06's gap of 1.2 eV, has (+1/0) shallow, about 0.028 eV from the conduction-band bottom by a hydrogen-like model.", "At a charge of +1, it has 1 Se at 1.51 Å.", "In DD-RSH-CAM some of the charge is in a band at a charge of 0, so that state is left out.", "These further numbers aren't settled. A state at a charge of 0 isn't counted, since some of the charge is in a band. If it is counted, then by DD-RSH-CAM's own states, at +1, 0 and −1, (+1/0) lies 0.03 eV inside the conduction band. The energy of so spread an electron depends on the cell. At its one k-point, the perfect crystal's lowest empty level lies 0.35 eV above the conduction-band bottom, and the electron gains up to 0.19 eV by exchange with itself.", "The remaining notes are on the crystal's structure and ground state.", "At its size, the gap in r²SCAN is typically 20 to 40% too narrow, by our tests, and can be under half the real one."]}, "run_times": {"this_property": ["Our DFT code, r²SCAN DFPT permittivity and Born charges with their ground state (20 atoms, 90 k-points, further k-points of its own for the field's response): 3.4 min on 16 vCPUs (Intel Xeon).", "Our DFT code, RPA@r²SCAN dielectric matrix at one q-point with its ground state (20 atoms, 2 k-points, 1,984 empty bands, 150 eV screening cutoff): 2.4 min on 16 vCPUs (Intel Xeon).", "Our DFT code, DD-RSH-CAM single point (20 atoms, 48 k-points): 5.4 min on 32 vCPUs (Intel Xeon).", "Our DFT code, r²SCAN single point (20 atoms, 24 k-points): 44 s on 4 vCPUs (Intel Xeon).", "Our DFT code, HSE06 single point (20 atoms, 48 k-points): 3.9 min on 32 vCPUs (Intel Xeon).", "Our DFT code, r²SCAN single point with band energies (20 atoms, 48 k-points, bands at 4 k-points): 11 s on 16 vCPUs (AMD EPYC).", "Our DFT code, r²SCAN DFPT Γ-point phonons, permittivity and Born charges with their ground state (20 atoms, 90 k-points, further k-points of its own for the field's response): 5.5 min on 16 vCPUs (AMD EPYC).", "pydefect, finite-size charge corrections, 13 runs: 2 to 3 s each on 4 vCPUs, summing to 27 s.", "Its runs, timed or not, include those on the perfect crystal, and the semilocal search for the defect's structures."]}}